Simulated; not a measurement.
{"formula": "BaCu2Sn2", "space_group": "P4/nmm", "property": "Bader charges", "method": {"name": "r²SCAN, with Bader's analysis of the density", "program": "our DFT code", "known_error": "In our tests on over 100 crystals, our DFT code's and VASP's mean charges of an element differed by 0.01 e in the median, and by about 0.3 e at most, in perchlorates, where our DFT code's match a calculation with all the electrons."}, "notes": ["Sites are numbered by element in the order of the structure's list, and are given only where an element's atoms differ by 0.05 e or more.", "A Bader charge is not an oxidation state: in a salt it's usually smaller, and in an alloy it also counts how the atoms share the space.", "Our own script averages the atoms' charges, and gives any maximum of the density on a bond between two like atoms of a non-metal or metalloid to those atoms.", "Electrons between the atoms, as in an electride, count as an atom's unless the density has a maximum there.", "The values leave out spin–orbit coupling."], "caution": "The crystal's structure or ground state is in some doubt; see the notes after the results.", "structure": {"origin_choice": 2, "cell": {"a": 4.64, "c": 10.922}, "sites": [["Ba", "2c", 0.25, 0.25, 0.2422], ["Cu", "2a", 0.75, 0.25, 0], ["Cu", "2c", 0.25, 0.25, 0.6313], ["Sn", "2b", 0.75, 0.25, 0.5], ["Sn", "2c", 0.25, 0.25, 0.8813]], "relaxed_in": "r²SCAN", "starting_structure": "a calculated one from the Open Quantum Materials Database"}, "values": {"mean_charges_e": {"Ba": 1.24, "Cu": -0.36, "Sn": -0.26}, "charges_of_unlike_sites_e": {"Cu1": -0.31, "Cu2": -0.41, "Sn1": -0.18, "Sn2": -0.34}, "mean_basin_volumes_Å3": {"Ba": 26.2, "Cu": 18.4, "Sn": 27.2}}, "ground_state": {"method": "r²SCAN", "program": "our DFT code", "energy_above_hull_meV_per_atom": 65, "magnetic_order": "none"}, "notes_on_the_results": {"notes": ["The remaining notes are on the crystal's structure and ground state.", "Another structure of this formula, one built by analogy with a form of SrCu₂Sn₂, in space group C2/m, lies 30 meV per atom below the crystal."]}, "run_times": {"this_property": ["Our DFT code, r²SCAN single point with Bader charges (10 atoms, 384 k-points): 62 s on 4 vCPUs (Intel Xeon)."]}}